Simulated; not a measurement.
{"formula": "Ca3NiSn3", "space_group": "C2/m", "property": "Bader charges", "method": {"name": "r²SCAN, with Bader's analysis of the density", "program": "our DFT code", "known_error": "In our tests on over 100 crystals, our DFT code's and VASP's mean charges of an element differed by 0.01 e in the median, and by about 0.3 e at most, in perchlorates, where our DFT code's match a calculation with all the electrons."}, "notes": ["Sites are numbered by element in the order of the structure's list, and are given only where an element's atoms differ by 0.05 e or more.", "A Bader charge is not an oxidation state: in a salt it's usually smaller, and in an alloy it also counts how the atoms share the space.", "Our own script averages the atoms' charges, and gives any maximum of the density on a bond between two like atoms of a non-metal or metalloid to those atoms.", "Electrons between the atoms, as in an electride, count as an atom's unless the density has a maximum there.", "The values leave out spin–orbit coupling."], "values": {"mean_charges_e": {"Ca": 1.36, "Ni": -0.73, "Sn": -1.12}, "charges_of_unlike_sites_e": {"Sn1": -0.63, "Sn2": -1.36, "Sn3": -1.37}, "mean_basin_volumes_Å3": {"Ca": 15.4, "Ni": 21.4, "Sn": 38.6}}, "structure": {"cell": {"a": 11.223, "b": 4.613, "c": 15.069, "beta": 110.06}, "sites": [["Ca", "4i", 0.0279, 0, 0.3876], ["Ca", "4i", 0.0946, 0, 0.917], ["Ca", "4i", 0.2444, 0, 0.2363], ["Ni", "4i", 0.2547, 0, 0.601], ["Sn", "4i", 0.3465, 0, 0.4586], ["Sn", "4i", 0.3812, 0, 0.9214], ["Sn", "4i", 0.4574, 0, 0.7537]], "relaxed_in": "r²SCAN", "starting_structure": "a calculated one from the Alexandria database"}, "ground_state": {"method": "r²SCAN", "program": "our DFT code", "energy_above_hull_meV_per_atom": 0, "magnetic_order": "none"}, "run_times": {"this_property": ["Our DFT code, r²SCAN single point with Bader charges (14 atoms, 288 k-points): 27 s on 16 vCPUs (AMD EPYC)."]}}